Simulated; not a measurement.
{"formula": "Pd9CuAu2", "space_group": "P4/mmm", "property": "plasma frequency and Fermi velocity", "method": {"name": "r²SCAN", "program": "The DFT code and BoltzTraP2 26.3.1", "known_error": "In our tests on 28 metals, its plasma frequencies missed the measured ones by 13% in the median and were mostly too high, most of all in the magnets Fe and FeSn, at 1.7 and 2.6 times the measured."}, "notes": ["The sums over the Fermi surface are at 300 K, without spin–orbit coupling. The plasma frequency is Drude's, unscreened. All electrons are taken to have one mean free path λ, which isn't calculated. Correlations that make electrons heavier are left out.", "These are the figures of the magnetic order that is given, and can change much with that order."], "caution": "Some of these results are doubtful; see the notes after them.", "structure": {"cell": {"a": 3.93, "c": 11.722}, "sites": [["Pd", "1a", 0, 0, 0], ["Pd", "2e", 0, 0.5, 0.5], ["Pd", "2g", 0, 0, 0.3281], ["Pd", "4i", 0, 0.5, 0.1572], ["Cu", "1c", 0.5, 0.5, 0], ["Au", "2h", 0.5, 0.5, 0.329]], "relaxed_in": "r²SCAN", "starting_structure": "a calculated one from the Alexandria database"}, "values": {"plasma_frequency_eV": 5.66, "rms_fermi_velocity_1e5_m_per_s": 4.09, "resistivity_times_mean_free_path_1e-16_ohm_m2": 8.17, "lowest_plasma_frequency_eV": 5.45, "highest_plasma_frequency_eV": 5.77, "resistivity_times_mean_free_path_along_best_axis_1e-16_ohm_m2": 7.81, "resistivity_times_mean_free_path_along_worst_axis_1e-16_ohm_m2": 8.98}, "ground_state": {"method": "r²SCAN", "program": "dft", "energy_above_hull_meV_per_atom": 1, "magnetic_order": "ferromagnetic", "kind_of_order_is_decided_in_this_method": false}, "notes_on_the_results": {"notes": ["The plasma frequency is 5.77 eV in the ab plane and 5.45 along c, with a root mean square of 5.66.", "The resistivity times λ is 7.81 × 10⁻¹⁶ Ω m² in the ab plane and 8.98 along c, with a harmonic mean of 8.17.", "The mean plasma frequency is 4.09 eV for the majority spin and 3.92 eV for the minority spin, which add in squares. In these sums the two spins have 0.53 and 0.58 states per eV and atom, with root-mean-square velocities of 4.27 and 3.92 × 10⁵ m/s. With one relaxation time, the current's spin polarisation is 4%, in favour of the majority spin.", "A check of the slopes at some points suggests that the interpolation makes the plasma frequency about 6% too low.", "The remaining notes are on the crystal's structure and ground state.", "DFT often gives a metal weak moments that the real one lacks, so this one's may not be real."]}, "run_times": {"this_property": ["r²SCAN single point with band energies, 72 runs (12 atoms, 486 k-points, spin-polarised): from 27 s (bands at 56 k-points) to 62 s (bands at 341 k-points) on 16 vCPUs, summing to 60 min.", "BoltzTraP2, band interpolation and Boltzmann transport, 5 runs (12 atoms, 28 bands): from 11 s (56 irreducible k-points) to 45 s (1,800 irreducible k-points) on 4 vCPUs, summing to 2.0 min.", "BoltzTraP2, band interpolation and Boltzmann transport, 2 runs (12 atoms, 28 bands): 2.5 min (5,000 irreducible k-points) and 15 min (13,311 irreducible k-points) on 32 vCPUs.", "Together these used 26 vCPU-hours."]}}